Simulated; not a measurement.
{"formula": "C7H3AgN2O6", "space_group": "P2_1/c", "property": "band gap under pressure", "method": {"name": "r²SCAN+rVV10, from cells of slightly less and more volume with the shape and atoms relaxed, at 0 K", "program": "dft", "known_error": "In our tests of r²SCAN on nine mostly stiff crystals without moments, the gap's dE/d ln V was on average 1.0 eV from the measured one and its dE/dP 7 meV per GPa, though a soft crystal's error per GPa can be many times that."}, "notes": ["Its molecules, chains or layers are only weakly bound to one another, so the modulus, and any slope per GPa, is rough.", "The remaining notes are on the crystal's structure and ground state.", "r²SCAN+rVV10 puts Cu's and Ag's filled d levels too high, so such a compound's gap is typically 0.6 to 1.1 eV too narrow, and can close."], "values": {"gap_slope_with_pressure_meV_per_GPa": -113, "gap_slope_with_log_volume_eV": 2.26, "least_direct_gap_slope_with_log_volume_eV": 2.19, "hydrostatic_bulk_modulus_GPa": 20.1}, "structure": {"cell": {"a": 5.401, "b": 9.082, "c": 16.032, "beta": 94.17}, "sites": [["Ag", "4e", 0.186, 0.0882, 0.4698], ["C", "4e", 0.2201, 0.5117, 0.6753], ["C", "4e", 0.3108, 0.5434, 0.1411], ["C", "4e", 0.3432, 0.6373, 0.2876], ["C", "4e", 0.3251, 0.0622, 0.111], ["C", "4e", 0.3228, 0.5113, 0.7573], ["C", "4e", 0.4531, 0.5613, 0.2247], ["C", "4e", 0.4565, 0.6376, 0.368], ["O", "4e", 0.0821, 0.1061, 0.9189], ["O", "4e", 0.1081, 0.1543, 0.7877], ["O", "4e", 0.0985, 0.5997, 0.1344], ["O", "4e", 0.1263, 0.7339, 0.9156], ["O", "4e", 0.4129, 0.0312, 0.5866], ["O", "4e", 0.4352, 0.7131, 0.5048], ["N", "4e", -0.0057, 0.5972, 0.6549], ["N", "4e", 0.3313, 0.7113, 0.4344], ["H", "4e", 0.1651, 0.6899, 0.2741], ["H", "4e", 0.2423, 0.0598, 0.0477], ["H", "4e", 0.2322, 0.5688, 0.8057]], "relaxed_in": "r²SCAN+rVV10", "starting_structure": "a measured one from the Crystallography Open Database"}, "ground_state": {"method": "r²SCAN+rVV10", "program": "dft", "energy_above_hull_meV_per_atom": 531, "band_gap_eV": 1.16, "magnetic_order": "none"}, "notes_on_the_results": {"notes": ["With 2% less and more volume (steps of 0.02 in ln V), and the shape and atoms relaxed, the pressure changes by +0.44 and −0.36 GPa, which is a bulk modulus of 20.1 GPa. Each 1% of volume changes a by 0.17%, b by 0.72% and c by 0.12%, and the angles too.", "The r²SCAN+rVV10 gap changes by −46 meV when squeezed and by +44 meV when stretched, so dE/d ln V is 2.26 eV and dE/dP is −112.7 meV per GPa.", "The least direct gap changes by −45 meV when squeezed and by +43 meV when stretched, so its dE/d ln V is 2.19 eV and its dE/dP is −109.3 meV per GPa.", "The remaining notes are on the crystal's structure and ground state.", "Its volume ends 8% smaller and its cell's b ends 7% shorter than in the measured structure from which it began. The calculation leaves out thermal and zero-point expansion."]}, "run_times": {"this_property": ["r²SCAN+rVV10 relaxation in a fixed cell, 9 runs (76 atoms, 48 k-points): from 46 s to 2.5 min (both of those: 7 steps) on 16 vCPUs, summing to 13 min.", "r²SCAN+rVV10 single point with band energies, 3 runs (76 atoms, 16 k-points, bands at 25 k-points): 12 to 24 s each on 16 vCPUs, summing to 48 s.", "Together these used 3.6 vCPU-hours."]}}